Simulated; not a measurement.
{"formula": "SmIr2Ge2", "space_group": "P4/nmm", "property": "plasma frequency and Fermi velocity", "method": {"name": "r²SCAN", "program": "Our DFT code and BoltzTraP2 26.3.1", "known_error": "In our tests on 28 metals, its plasma frequencies missed the measured ones by 13% in the median and were mostly too high, most of all in the magnets Fe and FeSn, at 1.7 and 2.6 times the measured."}, "notes": ["BoltzTraP2 interpolated the bands from 288 irreducible k-points. The sums over the Fermi surface are at 300 K, without spin–orbit coupling. The plasma frequency is Drude's, unscreened. All electrons are taken to have one mean free path λ, which isn't calculated. Correlations that make electrons heavier are left out.", "The remaining notes are on the crystal's structure and ground state.", "Sm is calculated as trivalent, with its 4f electrons held in the core, so their moment and levels are left out. Its PAW file is pslibrary's, regenerated with an added f projector that was set by agreement with VASP.", "The ground state's values with spin–orbit coupling are our DFT code's without it, plus the changes that VASP finds in r²SCAN, since our DFT code can't add it with our PAW files that hold 4f electrons in the core."], "structure": {"origin_choice": 2, "cell": {"a": 4.233, "c": 10.055}, "sites": [["Sm", "2c", 0.25, 0.25, 0.2545], ["Ir", "2a", 0.75, 0.25, 0], ["Ir", "2c", 0.25, 0.25, 0.6277], ["Ge", "2b", 0.75, 0.25, 0.5], ["Ge", "2c", 0.25, 0.25, 0.8686]], "relaxed_in": "r²SCAN", "starting_structure": "a calculated one from the Materials Project"}, "values": {"plasma_frequency_eV": 4.0, "rms_fermi_velocity_1e5_m_per_s": 4.87, "resistivity_times_mean_free_path_1e-16_ohm_m2": 16.2, "lowest_plasma_frequency_eV": 2.14, "highest_plasma_frequency_eV": 4.66, "resistivity_times_mean_free_path_along_best_axis_1e-16_ohm_m2": 12.2, "resistivity_times_mean_free_path_along_worst_axis_1e-16_ohm_m2": 45.6}, "ground_state": {"method": "r²SCAN", "program": "our DFT code", "energy_above_hull_meV_per_atom": 0, "magnetic_order_without_4f_moments": "none"}, "notes_on_the_results": {"notes": ["The plasma frequency is 4.66 eV in the ab plane and 2.14 along c, with a root mean square of 4.00. On their own k-mesh, these sums have 0.46 states per eV and atom at the Fermi level.", "The resistivity times λ is 12.2 × 10⁻¹⁶ Ω m² in the ab plane and 45.6 along c, with a harmonic mean of 16.2."]}, "run_times": {"this_property": ["Our DFT code, r²SCAN single point with band energies (10 atoms, 256 k-points, bands at 50 k-points): 11 s on 4 vCPUs (AMD EPYC).", "Our DFT code, r²SCAN single point with band energies, 4 runs (10 atoms, 256 k-points): from 12 s (bands at 126 k-points) to 16 s (bands at 320 k-points) on 16 vCPUs (AMD EPYC), summing to 57 s.", "BoltzTraP2, band interpolation and Boltzmann transport, 3 runs (10 atoms, 7 bands): from 3 s (50 irreducible k-points) to 4 s (288 irreducible k-points) on 4 vCPUs (Intel Xeon), summing to 10 s.", "Together these used 17 vCPU-minutes."]}}